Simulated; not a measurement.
{"formula": "Ba4Ru3TaO12", "space_group": "R-3m", "property": "band gap", "method": {"name": "HSE06, without phonons or spin–orbit coupling", "program": "dft", "known_error": "In our one test on a magnet of a 4d or 5d metal HSE06's gap was about 2 eV wider than the measured one, and in 44 magnetic insulators of 3d metals it missed by 0.7 eV on average."}, "notes": ["Whether the gap is direct is judged in the zone of the magnetic cell, which is twice as large as the crystal's primitive cell and folds its bands.", "Spin–orbit coupling, which is left out, may change this gap.", "An atomic sphere holds only a third to three quarters of a 4d or 5d ion's spin.", "The remaining notes are on the crystal's structure and ground state.", "The magnetic orders were compared without spin–orbit coupling, which is strong on Ru, and can change which is lowest.", "r²SCAN can choose the wrong magnetic order, or give one to a crystal that really has none."], "caution": "Some of these results are doubtful; see the notes after them.", "structure": {"cell": {"a": 5.77, "c": 28.692}, "sites": [["Ba", "6c", 0, 0, 0.2138], ["Ba", "6c", 0, 0, 0.371], ["Ru", "3a", 0, 0, 0], ["Ru", "6c", 0, 0, 0.0878], ["Ta", "3b", 0, 0, 0.5], ["O", "18h", 0.1561, 0.8439, 0.9558], ["O", "18h", 0.1636, 0.8364, 0.5393]], "relaxed_in": "r²SCAN", "starting_structure": "a guess, made by putting other elements into another crystal's structure, and relaxing or resizing it with learned potentials"}, "values": {"band_gap_eV": 1.6, "gap_type": "indirect, but nearly direct", "least_direct_gap_eV": 1.62, "band_gap_with_spin_orbit_eV": null, "sizes_of_the_largest_moments_within_atomic_spheres_μB": {"Ru": 0.95, "O": 0.11}}, "ground_state": {"method": "r²SCAN", "program": "dft", "energy_above_hull_meV_per_atom": 0, "band_gap_eV": 0.18, "band_gap_with_spin_orbit_eV": 0.17, "magnetic_order": "antiferromagnetic"}, "notes_on_the_results": {"notes": ["HSE06 can hold up moments and open a false gap in a compound of a 4d or 5d metal that is really a metal, as many ruthenates and molybdates are.", "HSE06 with spin–orbit coupling isn't set up here for magnets. The change that the coupling makes in r²SCAN would leave a gap of 1.58 eV, but what it does to this partly filled shell there needn't hold in HSE06.", "The remaining notes are on the crystal's structure and ground state.", "In its magnetic order, a distortion strains the crystal by up to 0.6% and shifts atoms by up to 0.02 Å, which is averaged out in the structure that is given.", "The ground state's band edges weren't searched for again with spin–orbit coupling, so its gap with that may be too wide."]}, "run_times": {"this_property": ["HSE06 single point with band energies, 2 runs (40 atoms, 15 k-points, spin-polarised): 2.3 min (bands at 7 k-points) and 2.4 min (bands at 6 k-points) on 32 vCPUs (AMD EPYC)."]}}